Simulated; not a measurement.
{"formula": "PbSe", "space_group": "Fm-3m", "property": "the optical frequencies, with the atoms that move in each", "method": {"name": "lattice dynamics at Γ, starting from the crystal as relaxed in revTPSS", "program": "VASP 6.6.1", "run_in": "revTPSS", "as_run": ["VASP calculated the vibrations at Γ from displacements in revTPSS, for the relaxed crystal."], "in_general": "The harmonic frequencies at the zone centre of the primitive cell are calculated in the ground state's own method and magnetic order, for a metal or an insulator. They leave out the longitudinal shift, anharmonicity and the rest of the zone, so they can't show that a crystal is stable. Against 15 or more crystals' measurements, r²SCAN's and HSE06's highest frequency was typically 2 or 3% off, more if soft. Our DFT code gives the force constants, or VASP the forces on displaced atoms, from which our own scripts take them. The scripts impose the crystal's symmetry and the acoustic sum rule, and find the modes."}, "notes": ["VASP calculated the vibrations at Γ from displacements in revTPSS, for the relaxed crystal."], "values": {"lowest_optical_vibration_at_Γ_in_cm⁻¹": 54, "highest_vibration_at_Γ_without_the_longitudinal_shift_in_cm⁻¹": 54}, "structure": {"cell": {"a": 6.154}, "sites": [["Pb", "4a", 0, 0, 0], ["Se", "4b", 0.5, 0.5, 0.5]], "relaxed_in": "revTPSS", "starting_structure": "a measured one from the Crystallography Open Database"}, "notes_on_the_results": {"notes": ["Optical vibrations at Γ in cm⁻¹: 54 (×3). Its kinetic energy is 72% Se and 28% Pb. In a polar crystal these are the transverse frequencies.", "Each element's frequency in cm⁻¹, if one of its atoms moved in every primitive cell, all in step, with the other atoms held, as a root mean square over sites and directions: Pb 28 and Se 46. The root mean square of all the frequencies at Γ, with the three acoustic ones as zero, is 38 cm⁻¹."]}, "run_times": {"this_calculation": ["VASP, revTPSS forces in one displaced cell for Γ phonons, 4 runs (2 atoms): from 28 s (9×9×9 k-mesh) to 1.7 min (14×14×14 k-mesh) on 16 vCPUs, summing to 3.6 min."]}}